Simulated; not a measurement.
{"formula": "RbZnF3", "space_group": "Pm-3m", "property": "Bader charges", "method": {"name": "r²SCAN, with Bader's analysis of the density", "program": "our DFT code", "known_error": "In our tests on over 100 crystals, our DFT code's and VASP's mean charges of an element differed by 0.01 e in the median, and by about 0.3 e at most, in perchlorates, where our DFT code's match a calculation with all the electrons."}, "notes": ["A Bader charge is not an oxidation state: in a salt it's usually smaller, and in an alloy it also counts how the atoms share the space.", "Our own script averages the atoms' charges, and gives any maximum of the density on a bond between two like atoms of a non-metal or metalloid to those atoms.", "The remaining notes are on the crystal's structure and ground state.", "The gap of a halide in r²SCAN is typically 25 to 35% too narrow, by our tests."], "structure": {"cell": {"a": 4.107}, "sites": [["Rb", "1a", 0, 0, 0], ["Zn", "1b", 0.5, 0.5, 0.5], ["F", "3c", 0, 0.5, 0.5]], "relaxed_in": "r²SCAN", "starting_structure": "a calculated one from the Open Quantum Materials Database"}, "values": {"mean_charges_e": {"Rb": 0.9, "Zn": 1.51, "F": -0.81}, "mean_basin_volumes_Å3": {"Rb": 21.4, "Zn": 8.6, "F": 13.1}}, "ground_state": {"method": "r²SCAN", "program": "our DFT code", "energy_above_hull_meV_per_atom": 0, "magnetic_order": "none"}, "run_times": {"this_property": ["Our DFT code, r²SCAN single point with Bader charges (5 atoms, 9×9×9 k-mesh): 5 s on 4 vCPUs (Intel Xeon)."]}}